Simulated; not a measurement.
{"fragment": "SiH2I2", "formula": "SiH2I2", "covered_by": "Cl*, 7 in the cell, or 7.2 a nm²", "face": "CsCl-type RuSi(110)", "about": "Part of a network of reactions for the thermal atomic layer deposition of RuSi on itself. The slab was cut from the crystal at rev-vdW-DF2's lattice (a = 2.931 Å), and is 6.3 Å thick, with its lowest 50% of atoms held and Ru and Si outermost. In rev-vdW-DF2 it had the lowest surface energy of 8 endings of 5 low-index faces that aren't polar, each in its smallest cell, at chemical potentials midway between those of the film's equilibria with its two neighbouring solids. In rev-vdW-DF2's tests of this slab with Cl, CO and an adatom, a finer k-mesh than the energies' moved an energy of adsorption by up to 0.03 eV (1.5%), a wider cell (where the site was the same) by 0.02 eV (1.1%), and more held layers by 0.04 eV (2.2%), where the percentages are of those energies' mean size. The film is taken to be this form of the crystal, though it may grow in another, or be amorphous.", "method": "Plane-wave PAW DFT in our DFT code. rev-vdW-DF2 made the structures and vibrations, from starts that learned potentials proposed, and r²SCAN+rVV10, optB88-vdW and RPBE are single points on those structures. optB88-vdW is close kin to rev-vdW-DF2, so their agreement shows little. RPBE has no dispersion, so it binds large fragments too weakly, to the slab and to each other. A star marks what is adsorbed. Energies are electronic, with no zero-point energy unless they say so. PET-MAD ran with D3 dispersion. The slab is Ru32Si32, with its lowest 32 atoms held, in a cell of 0.97 nm² by 25 Å, with a dipole correction. Its k-mesh is 2×2 shifted for structures and 3×3 for energies, which are extrapolated from a Gaussian smearing of 0.2 eV. Each energy had a search for lower electronic states. rev-vdW-DF2's also tested for a magnet, and the other methods have spin only where it found one. In a bond or a structure the slab's atoms are marked (s) and the layer's (l), and z is from the slab's highest atom under the layer alone. Atoms count as bonded within 1.22 times the sum of their covalent radii plus 0.1 Å, and hollows of different stacking aren't told apart. Wavenumbers are with the slab held still, so by the reduced mass the stretch of a bond to one of its atoms is too low, by up to about half where that atom is much the lighter. The layer is held still too, so the stretch of a heavy atom's bond to one of its light atoms can be several times too low. The layer's copies are spectators, and whatever the equation names is added to them. Every structure has that same count, which stay whole on the slab but are arranged anew, and its energy is taken against the layer alone, as its own search arranged it, which needn't be the lowest way. What is added can squeeze the spectators into the rest of a small cell, which can cost more than on a wide face at this coverage. Only a metal atom that is added, bare or in a complex, may bond to spectators, and not if one of its ligands is their like. Any other bond to one counts as another species, and so as another step. Whether such a layer would form, or last at a process's temperature, isn't tested here.", "the_layer_alone_in_rev-vdW-DF2": {"copies_by_their_bonds": {"Cl to 1 Ru and 1 Si": 4, "Cl to 1 Ru": 1, "Cl to 2 Ru and 1 Si": 1, "Cl to 1 Si": 1}}, "known_errors": ["Against 9 binding energies of H, O and small molecules on Ru, Rh and Ir, derived from measurements, the mean absolute error was 0.33 eV (29% of the mean size) in rev-vdW-DF2, 0.49 (43%) in r²SCAN+rVV10, 0.33 (29%) in optB88-vdW and 0.29 (25%) in RPBE. In rev-vdW-DF2, all of them were too strong. RPBE's error is mostly that of NH₃ and two alkanes, which it binds too weakly or not at all. In rev-vdW-DF2, 7 differences between them of over 0.2 eV (0.61 on average) were 25% off, and 100% had the right sign. So rev-vdW-DF2 missed our pass mark (0.2 eV and 25%, with differences under 50% off and 85% right in sign). Trends between faces are barely tested. No measured case had a halogen, a precursor or a large ligand, or was on Mo or a compound.", "That check is of clean faces. Among spectators only two values were checked, water's binding among O on Ru and CO's barrier to burning among O on Rh (with 0.44 of a layer, against the measured 0.5), and the mean absolute error was 0.18 eV (20% of the mean size) in rev-vdW-DF2, 0.33 (37%) in r²SCAN+rVV10, 0.18 (21%) in optB88-vdW and 0.27 (30%) in RPBE. These are too few for a pass.", "A lower arrangement may exist. A fragment that is no step's reactant has seldom had such a start.", "Of 161 random states and tops on covered faces, a search twice as long from another seed found one lower by over 0.1 eV for 29 (18%), by 1.12 eV at most, and only a higher one for 25. It found one for 1 of the 2 that had none.", "In 14 random cases with no spin in the narrower cells, VASP's r²SCAN+rVV10 gave the saddles' heights over their two ends within 0.008 eV of this program's on average (1.0% of their mean size), and 0.04 eV at worst."], "search": "The learned potential PET-MAD relaxed 112 starts, and then 64 changes to the lowest. The starts brought the free molecule down onto the layer or into a hole in it, or took its poses from the clean face, so a lower form may lie behind a barrier. Some were set aside, as it broke up (8 starts); it bonded to a spectator (1 start). Another learned potential relaxed the lowest again. DFT relaxed 6 of the proposed structures.", "reaction": "SiH2I2(g) → SiH2I2*", "its_energy_eV": {"covered": {"rev-vdW-DF2": -0.74, "r²SCAN+rVV10": -0.83, "optB88-vdW": -0.82, "RPBE": 0.66, "range": "1.49 eV, 195% of their mean size (0.09 eV without RPBE)", "signs": "differ, but only by RPBE's"}, "clean": {"rev-vdW-DF2": -1.89, "r²SCAN+rVV10": -2.08, "optB88-vdW": -1.72, "RPBE": -0.8}}, "rise_from_the_clean_face_eV": {"rev-vdW-DF2": 1.15, "r²SCAN+rVV10": 1.26, "optB88-vdW": 0.91, "RPBE": 1.46, "range": "0.55 eV, 46% of their mean size (0.35 eV without RPBE)", "signs": "agree"}, "in_rev-vdW-DF2": {"bonded": "I to 1 Ru", "bonded_on_the_clean_face": "Si to 2 Ru; H to 1 Ru (×2)", "bonds_to_the_slab_Å": {"I1–Ru(s)": [2.76]}, "own_bonds_Å": {"I1–Si2": 2.54, "Si2–H3": 1.48, "Si2–H4": 1.48, "Si2–I5": 2.43}, "bader_charge_e": 0.26, "bader_charges_e": {"I1": -0.29, "Si2": 2.24, "H3": -0.61, "H4": -0.6, "I5": -0.48}, "work_function_eV": {"the_layer_alone": 5.92, "with_it": 5.29}, "wavenumbers_cm-1": "17 19 45 48 65 111 130 293 368 532 599 720 837 2189 2239", "to_the_nearest_spectators_Å": ["Si2–Cl(l) 3.41", "Si2–Cl(l) 3.51", "I1–Cl(l) 3.63"], "structure_Å": "I1 0.00 0.00 2.18; Si2 2.19 0.72 3.24; H3 1.96 2.13 3.65; H4 3.20 0.49 2.19; I5 2.55 -0.65 5.21; Ru(s) 0.16 0.33 -0.56; Cl(l) 4.53 2.95 2.18; Cl(l) 3.43 -2.22 1.77; Cl(l) -3.55 0.35 1.50"}, "notes": ["SiH2I2* is bound differently on the clean face (Si to 2 Ru; H to 1 Ru (×2)), so the two faces' values are of unlike states."], "doubts": ["Some of these results are doubtful; see the notes after them."], "notes_on_the_results": {"doubts": ["In rev-vdW-DF2 2 of 6 starts of SiH2I2* didn't stay as they were. The lowest of those became SiHI2* + H*, 0.04 eV above the given state, which may be short-lived.", "On PET-MAD 80 of 112 starts of SiH2I2* on the clean face broke up, so it may split as it lands. Its state is only the lowest that stayed whole."]}, "run_times": ["a search for a fragment's layers with the learned potential PET-MAD (80 atoms): 1,948 s on 16 vCPUs (AMD EPYC).", "anneals by molecular dynamics, and relaxations with a learned potential, and not DFT (71 atoms): 162 s on one shared H100.", "relaxations with a learned potential, and not DFT, 2 runs (71 to 76 atoms): 2 s each on one shared H100.", "rev-vdW-DF2 relaxation of a slab in our DFT code, 11 runs (71 to 76 atoms): 51 to 424 s each on 16 vCPUs (AMD EPYC, Intel Xeon).", "rev-vdW-DF2 single point on a slab in our DFT code, with a search for lower electronic states, 5 runs (71 to 76 atoms): 20 to 408 s each on 16 vCPUs (AMD EPYC, Intel Xeon).", "a search for a fragment's poses with the learned potential PET-MAD (69 atoms): 579 s on 16 vCPUs (Intel Xeon).", "a search for a fragment's poses among spectators with the learned potential PET-MAD (76 atoms): 934 s on 16 vCPUs (Intel Xeon).", "r²SCAN+rVV10 single point on a slab in our DFT code, with a search for lower electronic states, 3 runs (71 to 76 atoms): 83 to 109 s each on 16 vCPUs (AMD EPYC, Intel Xeon).", "optB88-vdW single point on a slab in our DFT code, with a search for lower electronic states, 3 runs (71 to 76 atoms): 33 to 55 s each on 16 vCPUs (AMD EPYC, Intel Xeon).", "RPBE single point on a slab in our DFT code, with a search for lower electronic states, 3 runs (71 to 76 atoms): 23 to 129 s each on 16 vCPUs (AMD EPYC, Intel Xeon).", "rev-vdW-DF2 force constants of an adsorbate by finite differences in our DFT code (76 atoms): 1,286 s on 16 vCPUs (Intel Xeon).", "rev-vdW-DF2 relaxation with a molecule's height held in our DFT code, with the learned potential PET-MAD choosing the steps, 2 runs (76 atoms): 154 to 383 s each on 16 vCPUs (AMD EPYC, Intel Xeon)."]}